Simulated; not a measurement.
{"property": "core-level binding energies and their shifts (XPS)", "surface": "bare TiN(100)", "species": "SiHMe3 (trimethylsilane), adsorbed whole. 1 of its H is bonded to 1 Ti of the surface.", "structure_from": "r²SCAN+rVV10 in our DFT code relaxed it, after a search with a learned potential. It's the lowest structure found in which the adsorbate stays whole, and its reactions, which may lead lower, weren't searched for. In that functional it lies at -0.73 eV from the clean slab and the free adsorbate.", "series": ["Core levels after adsorption of trimethylsilyl compounds, Me3SiX, on bare TiN(100), changing the group X", "Core levels after adsorption of the methylsilanes on bare TiN(100), changing the number of methyl groups", "Core levels after adsorption of SiHMe3 on the metals, nitrides and oxides that meet in selective deposition, changing the surface"], "slab": "The slab was cut from the bulk crystal, with 4 atomic layers. The lowest 2 are held at the bulk's places. Here its cell has 52 Ti, 52 N, Si, 10 H and 3 C in all, on 1.16 nm², which makes 0.86 of the added species per nm².", "definition": "A binding energy is the energy that takes one electron out of that atom's core shell, with the other electrons relaxed and the nuclei held, as in the main line of an X-ray photoelectron spectrum (XPS). It counts from the Fermi level. For a shift from a gas, the clean face's work function is added. A shift is this line less the other, so that a positive one is a higher binding energy. Its initial-state part is the change in the depth of the shell's Kohn–Sham level without a hole, and its final-state part is the rest, which is negative where the hole is better screened. Satellites, multiplets and vibrations are left out.", "method": "Plane-wave PAW DFT in VASP 6.6.1, in r²SCAN, RPBE and PBEsol, all on that one structure, with a cutoff of 450 eV, real-space projectors, Gaussian smearing of 0.15 eV, a Γ-centred 3×3 mesh, and the Coulomb kernel cut off across the vacuum. The PAW files are Ti_sv, N_GW, Si_GW, H and C. Each energy is the difference of two self-consistent total energies, with and without the hole (ΔSCF). The hole is spherical and has no spin, and the rest of the core is frozen. The runs have no spin. The electron goes to the Fermi level. Our own classical correction, for a charge and its mirror image with the calculated dipole, takes out the repulsion of the hole's periodic images. Charges are Bader's, from critic2, and count the hole's own. They're only a rough guide to a shift, since a hole makes its atom's basin swell, and the border between two atoms of one element moves easily. So a species' gain of Bader electrons overstates what the hole draws from the slab, most of all where its atom is bonded to the surface. A bond here is a distance within about 0.4 Å of the sum of two covalent radii.", "scale": "The calculation gives only differences, so each functional is made to match one measured line of each element, which no shift depends on: Si 2p3/2 at 107.1 eV in SiH4 gas (our estimate from the 107.3 eV that Ozaki et al., 2016 give for Si 2p, which we take for the doublet's centre); C 1s at 290.84 eV in CH4 gas (as given by Wang and Chong, 2025); Ti 2p3/2 at 453.8 eV from the Fermi level in titanium (as given by the X-Ray Data Booklet); N 1s at 405.52 eV in NH3 gas (as given by Jana and Herbert, 2023).", "known_errors": "Our lab check was on faces of metals, clean and with atoms or small molecules. r²SCAN missed 19 measured shifts of the substrate's own top atoms by 0.07 eV on average, or 20% of their mean size (RPBE by 0.06 eV and PBEsol by 0.06 eV), and by 0.1 at most, and had the right sign in 15 of the 15 of 0.2 eV or more. It missed 34 binding energies by 0.20 eV on average, or 0.05% (RPBE by 0.26 eV and PBEsol by 0.27 eV), and by 0.7 at most. In a change of those from one species or surface to another it missed by 0.29 eV, or 23% of the changes' mean size. That met our own marks. It had no case like this one, with such a species on this sort of substrate, so these values' errors may be larger. The scale of Ti is set in a metallic crystal, and carries over to other materials less well. On such scales r²SCAN's binding energies of gases were off from measurements by -0.1 to +0.1 eV for Sn, -1.2 to -0.3 eV for Ti, -1.1 to -0.3 eV for Cr, +0.3 to +0.4 eV for Fe and +0.2 to +0.9 eV for Co (at most 0.3%), and no other element was tested. A distance between such a line and another element's has that error too, and shifts between like compounds should be surer. On the molecules by which we chose the PAW files, r²SCAN's shifts differed on average from those of all-electron PySCF, whose whole core relaxes, by 0.18 eV for Si (7%; 6 molecules; 0.11 eV in the final-state part alone), 0.05 eV for C (1%; 10 molecules; 0.03 eV in the final-state part alone), 0.09 eV for Ti (3%; 3 molecules; 0.10 eV in the final-state part alone) and 0.04 eV for N (1%; 8 molecules; 0.02 eV in the final-state part alone). In tests on Al, Cu or Ru, a line moved by 0.02 eV on average and 0.07 at most with the holes twice as far apart, at the same coverage (6 holes, in PBEsol); by 0.01 eV on average and 0.02 at most with a finer k-mesh (6 holes, in PBEsol); by 0.04 eV on average and 0.14 at most with a cutoff of 600 eV and exact projectors (6 holes, in r²SCAN). At the top of a tall species the holes' distance moved one by 0.11 eV. No thicker slab of a metal was tested. No shift of a surface species from a free molecule was checked against measurements, and such a one also has the error of the face's vacuum level. The lines are for this coverage, and include the field of the species in the other cells. In three PBEsol tests outside metals, a quarter of the coverage moved a line by 0.14 to 0.37 eV, or 14 to 27% of the species' change to the vacuum level. A line also depends on its structure: bonds 0.02 Å shorter moved one molecule's Hf 4f by 0.22 eV.", "substrate": {"about": "Its own lines are of a hole in a supercell of 128 atoms of the bulk crystal, at the slab's calculated lattice. The scales' crystals have lattices of their own, so even a pure metal's line can differ a little from the one that sets its scale.", "binding_energy_eV": {"Ti 2p3/2": {"r²SCAN": 454.73, "RPBE": 454.75, "PBEsol": 454.76}, "N 1s": {"r²SCAN": 397.22, "RPBE": 397.22, "PBEsol": 397.43}}, "clean_face's_work_function_eV": {"r²SCAN": 2.71, "RPBE": 2.63, "PBEsol": 2.91}, "work_function_with_the_species_in_r²SCAN_eV": 2.29}, "lines": [{"line": "Si 2p3/2", "atom": "Si1", "which_is": "Si in SiHMe3, bonded to H and 3 C", "atoms_like_it_with_itself": 1, "bond_lengths_ang": {"H": [1.5], "C": [1.87, 1.87, 1.87]}, "height_over_the_clean_face's_outermost_heavy_atom_ang": 3.1, "doubt": "With a hole in every cell the work function is under 2 eV, so the species probably draws too many electrons. In one such test, putting the holes twice as far apart cut those by 30%, and the line by 0.11 eV.", "binding_energy_eV": {"r²SCAN": 102.11, "RPBE": 101.98, "PBEsol": 101.88}, "shifts": [{"from": "free SiHMe3's Si bonded to H and 3 C", "eV": {"r²SCAN": -1.15, "RPBE": -1.32, "PBEsol": -1.21}, "initial-state_part_in_r²SCAN_eV": 0.82, "final-state_part_in_r²SCAN_eV": -1.97}], "in_r²SCAN": {"bader_charge_without_and_with_the_hole_e": [2.75, 1.75], "species'_gain_of_bader_electrons_with_the_hole": 0.52, "correction_for_the_hole's_images_already_included_eV": -0.05}}, {"line": "C 1s", "atom": "C2", "which_is": "C in SiHMe3, bonded to 3 H and Si", "atoms_like_it_with_itself": 3, "bond_lengths_ang": {"H": [1.09, 1.09, 1.1], "Si": [1.87]}, "height_over_the_clean_face's_outermost_heavy_atom_ang": 3.0, "doubt": "With a hole in every cell the work function is under 2 eV, so the species probably draws too many electrons. In one such test, putting the holes twice as far apart cut those by 30%, and the line by 0.11 eV.", "binding_energy_eV": {"r²SCAN": 285.73, "RPBE": 285.61, "PBEsol": 285.56}, "shifts": [{"from": "free SiHMe3's C bonded to 3 H and Si", "eV": {"r²SCAN": -1.49, "RPBE": -1.67, "PBEsol": -1.52}, "initial-state_part_in_r²SCAN_eV": 0.6, "final-state_part_in_r²SCAN_eV": -2.09}], "in_r²SCAN": {"bader_charge_without_and_with_the_hole_e": [-0.8, -1.49], "species'_gain_of_bader_electrons_with_the_hole": 0.55, "range_of_the_like_atoms'_initial-state_shifts_from_this_one_eV": [-0.09, 0.0], "correction_for_the_hole's_images_already_included_eV": -0.01}}, {"line": "Ti 2p3/2", "atom": "Ti3", "which_is": "surface Ti bonded to 5 N and H", "atoms_like_it_with_itself": 1, "bond_lengths_ang": {"N": [2.04, 2.12, 2.12, 2.12, 2.13], "H": [2.07]}, "height_over_the_clean_face's_outermost_heavy_atom_ang": -0.1, "binding_energy_eV": {"r²SCAN": 454.78, "RPBE": 454.78, "PBEsol": 454.79}, "shifts": [{"from": "the substrate's own line", "eV": {"r²SCAN": 0.05, "RPBE": 0.03, "PBEsol": 0.03}, "initial-state_part_in_r²SCAN_eV": 0.11, "final-state_part_in_r²SCAN_eV": -0.06}], "in_r²SCAN": {"bader_charge_without_and_with_the_hole_e": [1.81, 1.43], "correction_for_the_hole's_images_already_included_eV": 0.0}}], "agreement_of_the_functionals": {"shifts_whose_sign_they_agree_on": 2, "shifts_whose_sign_they_disagree_on": 0, "other_shifts_within_0.1_eV_of_zero_in_one_or_more": 1, "their_mean_span": "0.12 eV, or 14% of the shifts' mean size"}, "clean_face's_top_atoms'_binding_energies_in_r²SCAN_eV": ["Ti bonded to 5 N, 0.2 Å deep: 454.80", "Ti bonded to 6 N, 2.2 Å deep: 454.55"], "structure": {"about": "In Å, with z along the outward normal. The atoms with lines are numbered, and the rest of the species and the slab's nearest atoms follow.", "cell_ang": [[10.77, 0.0, 0.0], [0.0, 10.77, 0.0], [0.0, 0.0, 22.0]], "atoms": ["Si1 0.00 0.00 0.00", "C2 -1.33 -1.31 -0.05", "Ti3 -0.17 0.86 -3.20", "H -0.19 0.96 -1.14", "C 1.73 -0.70 -0.05", "H 1.82 -1.54 -0.75", "H 2.03 -1.08 0.93", "H 2.45 0.07 -0.34", "H -1.09 -2.12 -0.75", "H -2.29 -0.87 -0.34", "H -1.47 -1.77 0.93", "C -0.22 1.08 1.51", "H -1.21 1.54 1.52", "H -0.10 0.50 2.43", "H 0.53 1.88 1.53", "N -0.17 0.86 -5.24", "N 1.91 1.27 -3.10", "N -2.25 0.44 -3.10", "N 0.24 -1.22 -3.10", "N -0.59 2.94 -3.10", "Ti 2.32 -0.80 -3.24", "Ti -1.83 -1.63 -3.24", "N 2.73 -2.88 -3.09", "N -1.41 -3.70 -3.09", "Ti 0.24 -1.20 -5.24", "Ti -2.23 0.44 -5.24", "Ti -0.58 2.91 -5.24", "Ti 1.89 1.27 -5.24", "Ti 1.49 3.34 -3.24", "Ti -2.66 2.51 -3.24", "Ti 0.66 -3.29 -3.25", "N 4.39 -0.39 -3.09", "N -3.90 -2.05 -3.09"]}, "run_times": ["the ground state of a slab in VASP, in PBEsol and then RPBE and then r²SCAN (118 atoms): 3,124 s on 16 vCPUs (AMD EPYC).", "a core hole of a slab in VASP, in PBEsol and then RPBE and then r²SCAN, 3 runs (118 atoms): 3,007 to 3,826 s each on 16 vCPUs (AMD EPYC)."]}